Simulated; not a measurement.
{"formula": "Ba4SeS3", "space_group": "Cmmm", "property": "point defect", "of": {"defect": "Se on S's site", "site": ["S", "4e", 0.25, 0.25, 0]}, "method": {"name": "r²SCAN+rVV10 supercell at one k-point, searched from several starting structures in PBEsol, corrected for its size, and set against HSE06's band edges", "program": "VASP 6.6.1, with our DFT code for the band edges and the permittivity, and pydefect 0.10.1 for the correction", "known_error": "This sort of defect wasn't checked systematically, but donors' levels deeper than 0.1 eV were 0.4 eV from measured ones on average, and anion vacancies' 0.6 eV, and localised holes were up to 0.8 eV too deep; formation energies were 0.5 eV off for Schottky and Frenkel pairs, nearly all in halides, and a like calculation of neutral oxygen vacancies was 0.8 eV off."}, "notes": ["An electron that might trap itself beside it wasn't sought. Only the nearest neighbours are listed, so longer bonds may be left out. HSE06 often makes so wide a gap too narrow, by a few tenths of an eV or, in the widest, by over 2 eV, so levels may lie further from one edge or both than is given, and one just inside the true gap may be missed. The edges' error also passes into the formation energies of charged states, and of those with a shallow or localised carrier.", "The remaining notes are on the crystal's structure and ground state.", "The gap in r²SCAN+rVV10 is typically 20 to 30% too narrow, by our tests."], "structure": {"cell": {"a": 9.118, "b": 12.894, "c": 4.558}, "sites": [["Ba", "4g", 0.2446, 0, 0], ["Ba", "4j", 0, 0.2473, 0.5], ["Se", "2c", 0.5, 0, 0.5], ["S", "2d", 0, 0, 0.5], ["S", "4e", 0.25, 0.25, 0]], "relaxed_in": "r²SCAN+rVV10", "starting_structure": "a calculated one from the Alexandria database"}, "values": {"host_band_gap_eV": 2.99, "stable_charges": [1, 0], "transition_levels": [{"charges": "+1/0", "above_valence_band_eV": 0.22, "below_conduction_band_eV": 2.77, "kind": "hole localised at the defect"}], "formation_energy_with_fermi_level_at_valence_band_top_eV": {"+2": 0.77, "+1": -0.04, "0": 0.19}, "formation_energy_with_fermi_level_in_mid_gap_eV": 0.19, "growth_for_these_energies": {"favours_the_defect": "most", "chemical_potentials_from_elements_at_0_K_eV": {"Se": -4.79, "S": -4.9}, "in_equilibrium_with": ["the phases into which the crystal would decompose, in its place", "solid BaS from the Materials Project", "solid BaSe from the Materials Project"]}, "unpaired_electrons": {"+1": 1, "0": 0}, "capture_of_a_carrier": {"charge_before": 1, "captures": "electron", "zero_phonon_line_eV": 2.77, "relaxation_energy_eV": 0.38, "mean_phonon_energy_meV": 18, "huang_rhys_factor": 21.0, "classical_barrier_to_nonradiative_capture_eV": 3.76, "emission_peak_if_radiative_eV": 2.39, "emission_width_at_300_K_eV": 0.34}}, "ground_state": {"method": "r²SCAN+rVV10", "program": "our DFT code", "energy_above_hull_meV_per_atom": 5, "magnetic_order": "none"}, "notes_on_the_results": {"notes": ["Charges from +2 to −2 were calculated, in a supercell of 48 atoms whose images lie 12.1 Å apart. There, at one mean-value k-point, away from Γ, VASP relaxed 15 defect structures with PBEsol, and then, with r²SCAN+rVV10, the best at each charge that the defect held. A relaxation stops, often at its first step in the second functional, once it is predicted to gain under 4 meV more in the first or 8 meV in the second, and that gain is counted. One that runs out of steps may have up to 50 meV left. The size correction (after Kumagai and Oba) uses a static permittivity of 12.7. Of two sites it is on the one that is lowest at a charge of 0, by 0.07 eV in PBEsol. Its other charges were started only there, and on another site its levels may differ.", "Aligned by the mean electrostatic potential, HSE06's valence-band top lies 0.37 eV below r²SCAN+rVV10's, and its conduction-band bottom 0.29 eV above r²SCAN+rVV10's, whose gap is 2.33 eV with the supercell's settings. Unless it is said below, a deep level stays put while those edges move, so its depth changes by that edge's shift.", "At the level (+1/0) the hole is localised on a single Se (one with 6 Ba neighbours). Its energy is taken from the orbital that it empties, in the distorted cell with that orbital filled, since r²SCAN would spread it out, and moves with the valence-band top from r²SCAN to HSE06.", "At a charge of 0, it has 6 Ba at 3.27 Å, where S had 6 Ba at 3.22 Å. At a charge of +1 the defect has the localised hole. 50% of its orbital is on one Se, with 18% on one S, 6.4 Å away. The Se's 6 bonds to Ba, of 3.27 Å, lengthen by between 0.04 and 0.09 Å.", "These energies put the crystal 5 meV per atom above its competing phases of other formulas, which is within the functional's error, so it is taken as level with them, which narrows the chemical potentials' range or fixes them.", "At a charge of +1 the defect can capture an electron from the conduction-band bottom, which frees 2.77 eV. The atoms then move, by 2.5 amu^½ Å in mass-weighted distance, and give 0.38 eV to phonons, so the emission peaks at 2.39 eV. Of that relaxation, 0.22 eV is the correction for the cell's size, mostly for the ions' polarisation beyond it. The motion and its forces are only those within the cell. By the forces that set off that motion, the phonons' mean energy is 18 meV, and so the Huang–Rhys factor is 21. That makes the band 0.20 eV wide at half its height in the cold, and 0.34 eV at 300 K. The two states' parabolas cross 3.8 eV up, which is the classical barrier to capture without light. Any error in HSE06's gap passes into these energies. Stiff modes rule the phonons' mean energy, so the Huang–Rhys factor is a lower bound. In our tests in GaN, this method's emission peaks were 0.15 to 0.9 eV too low.", "With the Fermi level less than 0.04 eV above the valence-band top its energy is below zero, so it would form until it had pushed the Fermi level back."]}, "run_times": {"this_property": ["Our DFT code, r²SCAN single point, 2 runs (8 atoms): 7 s (32 k-points) and 11 s (128 k-points) on 4 vCPUs (AMD EPYC).", "Our DFT code, r²SCAN single point with band energies, 2 runs (8 atoms, 32 k-points): 9 s (bands at 15 k-points) and 15 s (bands at 63 k-points) on 4 vCPUs (AMD EPYC).", "Our DFT code, HSE06 single point with band energies (8 atoms, 45 k-points, bands at 3 k-points): 53 s on 16 vCPUs (Intel Xeon).", "Our DFT code, r²SCAN single point with band energies (8 atoms, 105 k-points, bands at 4 k-points): 14 s on 4 vCPUs (Intel Xeon).", "Our DFT code, r²SCAN DFPT Γ-point phonons, permittivity and Born charges with their ground state (8 atoms, 54 k-points, further k-points of its own for the field's response): 37 s on 16 vCPUs (Intel Xeon).", "pydefect, finite-size charge corrections, 18 runs: 2 to 4 s each on 4 vCPUs, summing to 41 s.", "Its runs, timed or not, include those on the perfect crystal, and any on an element, but not those behind its hull of competing phases."]}}